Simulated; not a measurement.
{"formula": "TaVNi14", "space_group": "P4/mmm", "property": "relaxed structure and formation energy", "method": {"name": "r²SCAN", "program": "dft", "known_error": "On magnetic metals in our tests, it missed measured formation enthalpies by 0.08 eV per atom and volumes by 2% on average. Its competing phases and elements may have used any of our builds. Put on one zero, their energies agreed within 0.13 meV per atom in nine of ten, but about one magnetic run in fifty ended in another state."}, "notes": ["A learned potential took the relaxation's first steps, and DFT finished it. No distortion of lower symmetry was looked for, except any that an order of spins or orbitals brings, so the crystal may be unstable against one.", "The values with spin–orbit coupling rest on a further run, with no atom moved and the spins started along c. All the others leave it out.", "The hull is built from a list of measured and predicted phases of these elements, in the same method. Most of those were relaxed by a learned potential and then loosely by DFT, which in a few left the potential's cell as it was.", "In our tests the cohesive energies of 22 transition metals missed by 0.4 eV per atom on average, and a compound carries its elements' errors in proportion.", "The states at the Fermi level are averaged over about 0.1 eV.", "A label such as Ni1 counts that element's sites, in the structure's order.", "The formation energy is relative to bcc Ta, bcc V and ferromagnetic fcc Ni.", "Our list of phases has no other structure of this formula, so none was compared.", "r²SCAN can give a metal moments that are too large, or that the real one lacks, and can choose the wrong order."], "values": {"formation_energy_eV_per_atom": -0.11, "energy_above_hull_meV_per_atom": 31, "cohesive_energy_eV_per_atom": 4.97, "band_gap_eV": 0.0, "states_at_fermi_level_per_eV_per_atom": 0.84, "unenhanced_sommerfeld_coefficient_mJ_per_K2_per_mol_of_atoms": 1.99, "density_g_per_cm3": 9.93, "volume_Å3_per_atom": 11.01, "magnetic_order": "ferrimagnetic", "kind_of_order_is_decided_in_this_method": true, "net_moment_μB_per_formula_unit": 4.7, "formation_energy_with_spin_orbit_eV_per_atom": -0.111, "band_gap_with_spin_orbit_eV": 0.0, "states_at_fermi_level_with_spin_orbit_per_eV_per_atom": 0.86, "dimensions_of_bonding": 3, "is_polar": false, "nearest_neighbours_Å": {"Ni–Ni": 2.45, "V–Ni": 2.5, "Ta–Ni": 2.51}, "neighbours": {"Ta": "12 Ni (4 at 2.51 and 8 at 2.53 Å) [cuboctahedron]", "V": "12 Ni (8 at 2.50 and 4 at 2.51 Å) [cuboctahedron]", "Ni1, Ni2 and Ni3": "12 Ni at 2.45 to 2.51 Å [cuboctahedron]", "Ni4": "2 Ta at 2.51 Å, 2 V at 2.51 Å and 8 Ni at 2.51 Å [cuboctahedron]", "Ni5": "10 Ni at 2.45 to 2.54 Å, 1 V at 2.50 Å and 1 Ta at 2.53 Å [cuboctahedron]"}, "shortest_distances_of_other_pairs_Å": {"Ta–V": 3.54}, "lowest_mixture_of_other_formulas": [{"formula": "Ni", "share_of_atoms": 0.5}, {"formula": "TaNi3", "space_group": "I4/mmm", "share_of_atoms": 0.25, "formation_energy_eV_per_atom": -0.341, "structure_is_from": "the Materials Project"}, {"formula": "VNi3", "space_group": "I4/mmm", "share_of_atoms": 0.25, "formation_energy_eV_per_atom": -0.223, "structure_is_from": "the Materials Project"}], "energy_above_that_mixture_meV_per_atom": 31}, "structure": {"cell": {"a": 5.013, "c": 7.009}, "sites": [["Ta", "1a", 0, 0, 0], ["V", "1c", 0.5, 0.5, 0], ["Ni", "1b", 0, 0, 0.5], ["Ni", "1d", 0.5, 0.5, 0.5], ["Ni", "2e", 0, 0.5, 0.5], ["Ni", "2f", 0, 0.5, 0], ["Ni", "8r", 0.2536, 0.2536, 0.2542]], "relaxed_in": "r²SCAN", "before_relaxation": {"source": "a calculated one from the Alexandria database", "space_group": "P4/mmm", "cell": {"a": 5.069, "c": 7.072}, "sites": [["Ta", "1a", 0, 0, 0], ["V", "1c", 0.5, 0.5, 0], ["Ni", "1b", 0, 0, 0.5], ["Ni", "1d", 0.5, 0.5, 0.5], ["Ni", "2e", 0, 0.5, 0.5], ["Ni", "2f", 0, 0.5, 0], ["Ni", "8r", 0.2538, 0.2538, 0.253]]}}, "notes_on_the_results": {"notes": ["The relaxed crystal is itself among the listed phases, one from Alexandria."]}, "run_times": {"relaxation_and_ground_state": ["The learned potential PET-OMat, first guess at the structure, which DFT may not use (16 atoms): 11 s on 4 vCPUs (AMD EPYC).", "r²SCAN single point (16 atoms, 64 k-points, spin-polarised): 2.9 min on 4 vCPUs (Intel Xeon).", "r²SCAN relaxation, 4 runs (16 atoms, spin-polarised): from 32 s (216 k-points, 5 steps) to 2.8 min (1,210 k-points, 3 steps) on 16 vCPUs (Intel Xeon), summing to 5.3 min.", "r²SCAN single point, 29 runs (16 atoms, 245 k-points, light settings): from 25 s to 2.0 min (spin-polarised) on 4 vCPUs (Intel Xeon), summing to 35 min.", "r²SCAN single point, 45 runs (16 atoms, spin-polarised): from 8 s to 2.4 min (both of those: 245 k-points, light settings) on 16 vCPUs, summing to 28 min.", "r²SCAN single point with band energies (16 atoms, 1,210 k-points, bands at 246 k-points, spin-polarised): 77 s on 16 vCPUs (AMD EPYC).", "r²SCAN single point with density of states (16 atoms, 96 k-points, 768-point k-mesh for the density of states, spin-polarised): 52 s on 16 vCPUs (Intel Xeon).", "r²SCAN+SOC single point with density of states (16 atoms, 96 k-points, 768-point k-mesh for the density of states): 3.0 min on 16 vCPUs (AMD EPYC).", "Together these used 13 vCPU-hours."]}}